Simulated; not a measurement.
{"formula": "Ag2ThCl6", "space_group": "Pnnm", "property": "Bader charges", "method": {"name": "r²SCAN+rVV10, with Bader's analysis of the density", "program": "our DFT code", "known_error": "In our tests on over 100 crystals, our DFT code's and VASP's mean charges of an element differed by 0.01 e in the median, and by about 0.3 e at most, in perchlorates, where our DFT code's match a calculation with all the electrons."}, "notes": ["A Bader charge is not an oxidation state: in a salt it's usually smaller, and in an alloy it also counts how the atoms share the space.", "Our own script averages the atoms' charges, and gives any maximum of the density on a bond between two like atoms of a non-metal or metalloid to those atoms.", "The values leave out spin–orbit coupling.", "The remaining notes are on the crystal's structure and ground state.", "r²SCAN+rVV10 puts Cu's and Ag's filled d levels too high, so such a compound's gap is typically 1 to 2 eV too narrow, and can close."], "structure": {"cell": {"a": 6.153, "b": 6.727, "c": 11.591}, "sites": [["Ag", "4e", 0, 0, 0.1683], ["Th", "2c", 0, 0.5, 0], ["Cl", "4g", 0.2551, 0.1733, 0], ["Cl", "8h", 0.2481, 0.1682, 0.3364]], "relaxed_in": "r²SCAN+rVV10", "starting_structure": "a calculated one from the Alexandria database"}, "values": {"mean_charges_e": {"Ag": 0.63, "Th": 2.61, "Cl": -0.65}, "mean_basin_volumes_Å3": {"Ag": 19.1, "Th": 20.0, "Cl": 30.1}}, "ground_state": {"method": "r²SCAN+rVV10", "program": "our DFT code", "energy_above_hull_meV_per_atom": 51, "magnetic_order": "none"}, "notes_on_the_results": {"notes": ["The remaining notes are on the crystal's structure and ground state.", "The crystal's relaxation began in space group P2_1/c with 18 atoms in the primitive cell, and ended within 0.03 Å of the higher symmetry of space group Pnnm."]}, "run_times": {"this_property": ["Our DFT code, r²SCAN+rVV10 single point with Bader charges (18 atoms, 90 k-points): 19 s on 16 vCPUs (Intel Xeon)."]}}